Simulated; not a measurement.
{"formula": "HfIr3Ga2", "space_group": "P4/mmm", "property": "orbital make-up of the electronic states", "method": {"name": "r²SCAN, with Löwdin's projections of the states", "program": "our DFT code", "known_error": "In our tests on 61 crystals, our DFT code and VASP agreed within 0.05 eV on a centre and 1 point on a share nine times in ten, but another choice of orbitals often changes a share by 10 to 60% of itself, and typically moves a centre by 0.1 eV, or by 0.3 for an early metal's d and 0.7 for a metal's p."}, "notes": ["Our DFT code projects the states on free atoms' orbitals, made orthogonal by Löwdin's method, and our own script averages over energy, so counts and shares are approximate.", "A shell's centre is the mean energy of the middle 80% of its filled states, over all its element's atoms, and its marks are the means around their 10% and 90% points. Its count includes its share of the bonds, so a formally empty shell has one too.", "Energies are from the Fermi level, and states are counted down to −12 eV, or −17 for Hf 5d, Ga 4s and Ga 4p. A shell may have gaps between its marks, so its centre is a mean and needn't be a level. Weight in a distant band can pull a mark far out, and the centre too.", "Densities of states are of both spins, and are converged to about 5%, except beside narrow peaks and in dips. Those at the Fermi level are averaged over about 0.1 eV, so beside a steep edge they take in its tail.", "The rest of the states lies in shells that aren't named, such as most elements' outer s, or in no orbital, as between the atoms. Most metals' empty p shells aren't projected on, so their neighbours' counts and shares take in part of that weight.", "These states are calculated without spin–orbit coupling, which would split Hf 5d and Ir 5d."], "structure": {"cell": {"a": 2.986, "c": 10.034}, "sites": [["Hf", "1a", 0, 0, 0], ["Ir", "1d", 0.5, 0.5, 0.5], ["Ir", "2h", 0.5, 0.5, 0.1906], ["Ga", "2g", 0, 0, 0.3431]], "relaxed_in": "r²SCAN", "starting_structure": "a calculated one from the Alexandria database"}, "values": {"filled_shells": {"Hf 5d": {"electrons_per_atom": 2.9, "centre_eV": -3.25, "lower_mark_eV": -5.6, "upper_mark_eV": -0.7}, "Ir 5d": {"electrons_per_atom": 8.0, "centre_eV": -3.25, "lower_mark_eV": -5.7, "upper_mark_eV": -1.4}, "Ga 4s": {"electrons_per_atom": 1.0, "centre_eV": -8.35, "lower_mark_eV": -10.9, "upper_mark_eV": -4.3}, "Ga 4p": {"electrons_per_atom": 2.2, "centre_eV": -5.08, "lower_mark_eV": -9.2, "upper_mark_eV": -1.6}}, "states_at_the_fermi_level_per_eV_per_atom": 0.22, "mean_states_per_eV_per_atom_in_ranges_from_the_fermi_level": {"−1.5 to 0 eV": 0.47, "−0.3 to 0 eV": 0.24, "0 to 0.3 eV": 0.25, "0 to 1.5 eV": 0.47}, "shares_at_the_fermi_level_percent": {"Ir 5d": 46, "Hf 5d": 31, "Ga 4p": 12, "Ga 4s": 2, "the rest": 9}, "states_at_the_fermi_level_per_eV_per_atom_of_its_element": {"Hf 5d": 0.42, "Ir 5d": 0.21, "Ga 4s": 0.011, "Ga 4p": 0.081}}, "ground_state": {"method": "r²SCAN", "program": "our DFT code", "energy_above_hull_meV_per_atom": 86, "magnetic_order": "none"}, "notes_on_the_results": {"notes": ["Within 1.5 eV of the Fermi level the density of states, per eV and atom and averaged over about 0.1 eV, is highest (0.92) at −1.45 eV. Within 1.5 eV of the Fermi level it is lowest (0.22) at the Fermi level."]}, "run_times": {"this_property": ["Our DFT code, r²SCAN single point with density of states (6 atoms, 576 k-points, 3,388-point k-mesh for the density of states): 46 s on 4 vCPUs (Intel Xeon)."]}}